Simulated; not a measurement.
{"fragment": "CH3", "formula": "CH3", "covered_by": "CH2CHCH2*, 6 in the cell, or 3.8 a nm²", "face": "PtSi(011)", "about": "Part of a network of reactions for the thermal atomic layer deposition of PtSi on itself. The slab was cut from the crystal at rev-vdW-DF2's lattice (a = 5.657, b = 3.626, c = 5.967 Å), and is 8.2 Å thick, with its lowest 50% of atoms held and Si outermost. In rev-vdW-DF2 it had the lowest surface energy of 37 endings of 9 low-index faces that aren't polar, each in its smallest cell, at chemical potentials midway between those of the film's equilibria with its two neighbouring solids. In rev-vdW-DF2's tests of this slab with Cl, CO and an adatom, a finer k-mesh than the energies' moved an energy of adsorption by up to 0.02 eV (1.4%), and more held layers by 0.11 eV (9.7%), where the percentages are of those energies' mean size.", "method": "Plane-wave PAW DFT in our DFT code. rev-vdW-DF2 made the structures and vibrations, from starts that learned potentials proposed, and r²SCAN+rVV10, optB88-vdW and RPBE are single points on those structures. optB88-vdW is close kin to rev-vdW-DF2, so their agreement shows little. RPBE has no dispersion, so it binds large fragments too weakly, to the slab and to each other. A star marks what is adsorbed. Energies are electronic, with no zero-point energy unless they say so. PET-MAD ran with D3 dispersion. The slab is Pt48Si48, with its lowest 48 atoms held, in a cell of 1.58 nm² by 25 Å, with a dipole correction. Its k-mesh is 2×2 shifted for structures and 2×2 shifted for energies, which are extrapolated from a Gaussian smearing of 0.2 eV. Each energy had a search for lower electronic states. rev-vdW-DF2's also tested for a magnet, and the other methods have spin only where it found one. In a bond or a structure the slab's atoms are marked (s) and the layer's (l), and z is from the slab's highest atom under the layer alone. Atoms count as bonded within 1.22 times the sum of their covalent radii plus 0.1 Å, and hollows of different stacking aren't told apart. Wavenumbers are with the slab held still, so by the reduced mass the stretch of a bond to one of its atoms is too low, by up to about half where that atom is much the lighter. The layer is held still too, so the stretch of a heavy atom's bond to one of its light atoms can be several times too low. The layer's copies are spectators, and whatever the equation names is added to them. Every structure has that same count, which stay whole on the slab but are arranged anew, and its energy is taken against the layer alone, as its own search arranged it, which needn't be the lowest way. What is added can squeeze the spectators into the rest of a small cell, which can cost more than on a wide face at this coverage. Only a metal atom that is added, bare or in a complex, may bond to spectators, and not if one of its ligands is their like. Any other bond to one counts as another species, and so as another step. Whether such a layer would form, or last at a process's temperature, isn't tested here.", "the_layer_alone_in_rev-vdW-DF2": {"copies_by_their_bonds": {"C to 1 Si": 4, "C to 1 Pt; C to 1 Si (×2)": 2}}, "known_errors": ["Against 9 binding energies of H, O and small molecules on Ru, Rh and Ir, derived from measurements, the mean absolute error was 0.33 eV (29% of the mean size) in rev-vdW-DF2, 0.49 (43%) in r²SCAN+rVV10, 0.33 (29%) in optB88-vdW and 0.29 (25%) in RPBE. In rev-vdW-DF2, all of them were too strong. RPBE's error is mostly that of NH₃ and two alkanes, which it binds too weakly or not at all. In rev-vdW-DF2, 7 differences between them of over 0.2 eV (0.61 on average) were 25% off, and 100% had the right sign. So rev-vdW-DF2 missed our pass mark (0.2 eV and 25%, with differences under 50% off and 85% right in sign). Trends between faces are barely tested. No measured case had a halogen, a precursor or a large ligand, or was on Mo or a compound.", "That check is of clean faces. Among spectators only two values were checked, water's binding among O on Ru and CO's barrier to burning among O on Rh (with 0.44 of a layer, against the measured 0.5), and the mean absolute error was 0.18 eV (20% of the mean size) in rev-vdW-DF2, 0.33 (37%) in r²SCAN+rVV10, 0.18 (21%) in optB88-vdW and 0.27 (30%) in RPBE. These are too few for a pass.", "A lower arrangement may exist. A fragment that is no step's reactant has seldom had such a start.", "Of 161 random states and tops on covered faces, a search twice as long from another seed found one lower by over 0.1 eV for 29 (18%), by 1.12 eV at most, and only a higher one for 25. It found one for 1 of the 2 that had none.", "In 14 random cases with no spin in the narrower cells, VASP's r²SCAN+rVV10 gave the saddles' heights over their two ends within 0.008 eV of this program's on average (1.0% of their mean size), and 0.04 eV at worst."], "search": "The learned potential PET-MAD relaxed 60 starts, and then 32 changes to the lowest. Some were set aside, as it bonded to a spectator (8 starts); a spectator broke up (6 starts); a spectator rose out of contact with the slab (1 start). Another learned potential relaxed the lowest again. DFT relaxed 5 of the proposed structures.", "reaction": "CH3(g) → CH3*", "its_energy_eV": {"covered": {"rev-vdW-DF2": -2.57, "r²SCAN+rVV10": -2.47, "optB88-vdW": -2.7, "RPBE": -2.25, "range": "0.45 eV, 18% of their mean size (0.23 eV without RPBE)", "signs": "agree"}, "clean": {"rev-vdW-DF2": -3.03, "r²SCAN+rVV10": -3.08, "optB88-vdW": -2.99, "RPBE": -2.65}}, "rise_from_the_clean_face_eV": {"rev-vdW-DF2": 0.46, "r²SCAN+rVV10": 0.61, "optB88-vdW": 0.3, "RPBE": 0.4, "range": "0.31 eV, 70% of their mean size (0.31 eV without RPBE)", "signs": "agree"}, "in_rev-vdW-DF2": {"bonded": "C to 1 Si", "bonded_on_the_clean_face": "C to 1 Si", "bonds_to_the_slab_Å": {"C1–Si(s)": [1.9]}, "own_bonds_Å": {"C1–H2": 1.1, "C1–H3": 1.1, "C1–H4": 1.1}, "bader_charge_e": -0.64, "bader_charges_e": {"C1": -0.7, "H2": 0.01, "H3": 0.02, "H4": 0.04}, "work_function_eV": {"the_layer_alone": 4.15, "with_it": 4.24}, "to_the_nearest_spectators_Å": ["H3–H(l) 2.26", "H2–H(l) 2.34", "H3–H(l) 2.41"], "structure_Å": "C1 0.00 0.00 1.83; H2 -0.90 0.24 2.41; H3 0.81 0.67 2.15; H4 0.29 -1.04 2.05; Si(s) -0.35 0.21 -0.02; H(l) 0.04 2.80 2.18; H(l) -2.31 -1.63 2.30; H(l) 2.83 -0.57 1.70"}, "run_times": ["a search for a fragment's layers with the learned potential PET-MAD (208 atoms): 12,442 s on 16 vCPUs (AMD EPYC).", "anneals by molecular dynamics, and relaxations with a learned potential, and not DFT (144 atoms): 141 s on one shared H100.", "relaxations with a learned potential, and not DFT, 2 runs (144 to 148 atoms): 2 s each on one shared H100.", "rev-vdW-DF2 relaxation of a slab in our DFT code, 9 runs (144 to 148 atoms): 313 to 1,056 s each on 16 vCPUs (AMD EPYC, Intel Xeon).", "rev-vdW-DF2 single point on a slab in our DFT code, with a search for lower electronic states, 4 runs (144 to 148 atoms): 60 to 886 s each on 16 vCPUs (AMD EPYC, Intel Xeon).", "a search for a fragment's poses with the learned potential PET-MAD (100 atoms): 195 s on 16 vCPUs (Intel Xeon).", "a search for a fragment's poses among spectators with the learned potential PET-MAD (148 atoms): 671 s on 16 vCPUs (AMD EPYC).", "r²SCAN+rVV10 single point on a slab in our DFT code, with a search for lower electronic states, 2 runs (144 to 148 atoms): 265 to 285 s each on 16 vCPUs (AMD EPYC, Intel Xeon).", "optB88-vdW single point on a slab in our DFT code, with a search for lower electronic states, 2 runs (144 to 148 atoms): 73 to 81 s each on 16 vCPUs (AMD EPYC, Intel Xeon).", "RPBE single point on a slab in our DFT code, with a search for lower electronic states, 2 runs (144 to 148 atoms): 50 to 58 s each on 16 vCPUs (AMD EPYC, Intel Xeon).", "rev-vdW-DF2 force constants of an adsorbate by finite differences in our DFT code (148 atoms): 766 s on 16 vCPUs (Intel Xeon)."]}